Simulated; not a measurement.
{"formula": "Ca2Pd4Sb3", "space_group": "Cmce", "property": "plasma frequency and Fermi velocity", "method": {"name": "r²SCAN", "program": "The DFT code and BoltzTraP2 26.3.1", "known_error": "In our tests on 28 metals, its plasma frequencies missed the measured ones by 13% in the median and were mostly too high, most of all in the magnets Fe and FeSn, at 1.7 and 2.6 times the measured."}, "notes": ["BoltzTraP2 interpolated the bands from 1670 irreducible k-points. The sums over the Fermi surface are at 300 K, without spin–orbit coupling. The plasma frequency is Drude's, unscreened. All electrons are taken to have one mean free path λ, which isn't calculated. Correlations that make electrons heavier are left out."], "structure": {"cell": {"a": 6.245, "b": 16.228, "c": 7.447}, "sites": [["Ca", "8f", 0, 0.1003, 0.4066], ["Pd", "8e", 0.25, 0.4282, 0.25], ["Pd", "8f", 0, 0.1691, 0.0113], ["Sb", "4a", 0, 0, 0], ["Sb", "8e", 0.25, 0.2584, 0.25]], "relaxed_in": "r²SCAN", "starting_structure": "a calculated one from the Alexandria database"}, "values": {"plasma_frequency_eV": 3.36, "rms_fermi_velocity_1e5_m_per_s": 5.29, "resistivity_times_mean_free_path_1e-16_ohm_m2": 25.4, "lowest_plasma_frequency_eV": 3.12, "highest_plasma_frequency_eV": 3.66, "resistivity_times_mean_free_path_along_best_axis_1e-16_ohm_m2": 22.3, "resistivity_times_mean_free_path_along_worst_axis_1e-16_ohm_m2": 30.2}, "ground_state": {"method": "r²SCAN", "program": "dft", "energy_above_hull_meV_per_atom": 67, "magnetic_order": "none"}, "notes_on_the_results": {"notes": ["The plasma frequency is 3.66 eV along a, 3.26 along b and 3.12 along c, with a root mean square of 3.36. On their own k-mesh, these sums have 0.32 states per eV and atom at the Fermi level.", "The resistivity times λ is 22.3 × 10⁻¹⁶ Ω m² along a, 24.9 along c and 30.2 along b, with a harmonic mean of 25.4."]}, "run_times": {"this_property": ["r²SCAN single point with band energies, 11 runs (18 atoms, 120 k-points): from 20 s (bands at 42 k-points) to 2.2 min (bands at 320 k-points) on 16 vCPUs (Intel Xeon), summing to 14 min.", "BoltzTraP2, band interpolation and Boltzmann transport, 5 runs (18 atoms): from 3 s (6 bands, 42 irreducible k-points) to 20 s (8 bands, 1,670 irreducible k-points) on 4 vCPUs (AMD EPYC), summing to 38 s.", "Together these used 3.7 vCPU-hours."]}}